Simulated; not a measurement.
{"formula": "BaNiAs", "space_group": "P2_13", "property": "plasma frequency and Fermi velocity", "method": {"name": "r²SCAN", "program": "The DFT code and BoltzTraP2 26.3.1", "known_error": "In our tests on 28 metals, its plasma frequencies missed the measured ones by 13% in the median and were mostly too high, most of all in the magnets Fe and FeSn, at 1.7 and 2.6 times the measured."}, "notes": ["BoltzTraP2 interpolated the bands from 121 irreducible k-points. The sums over the Fermi surface are at 300 K, without spin–orbit coupling. The plasma frequency is Drude's, unscreened. All electrons are taken to have one mean free path λ, which isn't calculated. Correlations that make electrons heavier are left out."], "values": {"plasma_frequency_eV": 1.59, "rms_fermi_velocity_1e5_m_per_s": 2.3, "resistivity_times_mean_free_path_1e-16_ohm_m2": 49.4}, "structure": {"cell": {"a": 6.534}, "sites": [["Ba", "4a", 0.1272, 0.1272, 0.1272], ["Ni", "4a", 0.3988, 0.3988, 0.3988], ["As", "4a", 0.8404, 0.8404, 0.8404]], "relaxed_in": "r²SCAN", "starting_structure": "a calculated one from the Alexandria database"}, "ground_state": {"method": "r²SCAN", "program": "dft", "energy_above_hull_meV_per_atom": 45, "magnetic_order": "none"}, "notes_on_the_results": {"notes": ["On their own k-mesh, these sums have 0.43 states per eV and atom at the Fermi level."]}, "run_times": {"this_property": ["r²SCAN single point with band energies (12 atoms, 250 k-points, bands at 22 k-points): 32 s on 4 vCPUs (AMD EPYC).", "r²SCAN single point with band energies, 4 runs (12 atoms, 250 k-points): from 13 s (bands at 48 k-points) to 50 s (bands at 320 k-points) on 16 vCPUs (AMD EPYC), summing to 2.1 min.", "BoltzTraP2, band interpolation and Boltzmann transport, 3 runs (12 atoms, 8 bands): from 3 s (22 irreducible k-points) to 3 s (121 irreducible k-points) on 4 vCPUs (Intel Xeon), summing to 9 s.", "Together these used 37 vCPU-minutes."]}}